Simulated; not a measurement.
{"formula": "HfOS", "space_group": "P2_13", "property": "surface energy and band edges", "of": {"face": "(1 1 1)", "terminations": ["3 S, with 3 Hf at 0.86 Å beneath it as cut", "3 O, with Hf at 0.44 Å beneath it as cut"]}, "method": {"name": "r²SCAN on a slab, with HSE06 for the band edges that are marked so", "program": "dft", "known_error": "In our tests on ten faces, ionisation energies were on average 0.4 eV off in HSE06 and 0.8 in r²SCAN, and up to 1.1 and 1.7 too low (MgO), and seven faces' affinities 0.3 and 0.4 eV off on average, and up to 0.9 and 1.2; the surface energy is untested."}, "notes": ["The cut breaks 7.2 Hf–S (2.57 to 2.71 Å) and 5.4 Hf–O (2.08 Å) bonds per nm², for the two new faces together.", "The slab's two sides differ, so its energy and stress are their means, and any pair of numbers is in the order of the terminations.", "The slab is bare and stoichiometric. A learned potential (PET-OMat) chose its cut and starting positions, from which r²SCAN relaxed it, with its middle held. A reconstruction may have been missed.", "The remaining notes are on the crystal's structure and ground state.", "The gap in r²SCAN is typically 20 to 30% too narrow, by our tests.", "With spin–orbit coupling a gap in r²SCAN is usually too narrow, so it needn't be nearer the real one than the gap without."], "caution": "The crystal's structure or ground state is in some doubt; see the notes after the results.", "structure": {"cell": {"a": 5.681}, "sites": [["Hf", "4a", 0.32, 0.32, 0.32], ["O", "4a", 0.9048, 0.9048, 0.9048], ["S", "4a", 0.5812, 0.5812, 0.5812]], "relaxed_in": "r²SCAN", "starting_structure": "a calculated one from the Materials Project", "slab": {"atoms": 72, "thickness_A": 19.7, "surface_cell": {"a": 8.03, "b": 8.03, "gamma": 60.0}}}, "values": {"mean_surface_energy_J_per_m2": 0.9, "ionisation_energy_eV": [7.25, 6.5], "electron_affinity_eV": [3.97, 3.21], "ionisation_energy_hse06_eV": [7.66, 6.93], "electron_affinity_hse06_eV": [3.65, 2.93], "mean_tensile_surface_stress_averaged_over_directions_N_per_m": 3.1, "outer_atoms_move_out_from_slab_middle_A": [{"S": 0.11}, {"O": -0.01}]}, "ground_state": {"method": "r²SCAN", "program": "dft", "energy_above_hull_meV_per_atom": 0, "magnetic_order": "none"}, "notes_on_the_results": {"notes": ["The values leave out spin–orbit coupling, which takes the crystal's gap from 3.29 to 3.18 eV, and can move both band edges.", "The remaining notes are on the crystal's structure and ground state.", "Learned potentials relaxed some other structures of this formula and put them higher, and DFT didn't calculate them, so one may still be lower."]}, "run_times": {"this_property": ["The learned potential PET-OMat, first guess at the structure, which DFT may not use (12 atoms): 13 s on 4 vCPUs (AMD EPYC).", "The learned potential PET-OMat, screening and relaxations of candidate slabs, 3 runs (at most 128 atoms): from 66 s (1 face) to 4.8 min (9 faces) on 16 vCPUs, summing to 8.7 min.", "r²SCAN single point, 5 runs (cell with vacuum): from 14 s (36 atoms, 12 k-points) to 48 s (84 atoms, 8 k-points) on 16 vCPUs (AMD EPYC), summing to 2.5 min.", "r²SCAN single point, 3 runs (cell with vacuum): from 29 s (36 atoms, 6 k-points) to 43 s (60 atoms, 3 k-points) on 4 vCPUs (AMD EPYC), summing to 1.7 min.", "r²SCAN single point, 5 runs: from 8 s (12 atoms, 72 k-points) to 3.0 min (60 atoms, 8 k-points, cell with vacuum) on 4 vCPUs (Intel Xeon), summing to 4.3 min.", "r²SCAN relaxation in a fixed cell (48 atoms, 4 k-points, cell with vacuum, 6 steps): 29 s on 4 vCPUs (AMD EPYC 9R45).", "r²SCAN relaxation in a fixed cell (60 atoms, 6 k-points, cell with vacuum, 9 steps): 73 s on 16 vCPUs (AMD EPYC).", "r²SCAN relaxation in a fixed cell, 4 runs (cell with vacuum): from 15 s (36 atoms, 6 k-points, 5 steps) to 61 s (84 atoms, 6 k-points, 6 steps) on 16 vCPUs (AMD EPYC), summing to 2.2 min.", "r²SCAN single point with band energies, 3 runs (cell with vacuum): from 55 s (72 atoms, 9 k-points, bands at 8 k-points) to 2.3 min (84 atoms, 8 k-points, bands at 18 k-points) on 16 vCPUs (AMD EPYC), summing to 4.7 min.", "r²SCAN single point with band energies, 2 runs (12 atoms, bands at 1 k-point): 7 s (32 k-points) and 9 s (54 k-points) on 4 vCPUs (AMD EPYC).", "HSE06 single point with band energies (12 atoms, 32 k-points, bands at 2 k-points): 18 s on 16 vCPUs (AMD EPYC).", "HSE06 single point, 3 runs (cell with vacuum): from 51 s (48 atoms, 4 k-points) to 1.7 min (60 atoms, 3 k-points) on 16 vCPUs (AMD EPYC), summing to 3.7 min.", "Together these used 6.7 vCPU-hours.", "These runs were for 3 cuts of its faces together."]}}